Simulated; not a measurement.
{"material": "amorphous Ta₇₆Hf₂₄ oxide", "family": "optical oxide films and glasses", "design": {"base": "Ta", "second": "Hf", "second_percent": 24, "third": null, "third_percent": 0, "fourth": null, "fourth_percent": 0}, "nominal_atomic_percent": {"Hf": 7.1, "O": 70.41, "Ta": 22.49}, "method": "One cell of this glass, which learned potentials quenched from the melt and DFT then relaxed. One cell's values scatter about the glass's. Springs kept the hot anions from pairing. So fast a quench leaves more disorder than a real glass has, and the composition may really crystallise or unmix. VASP then calculated the cells in r²SCAN+rVV10 at one k-point, without spin. A cell counts as relaxed if no force is over 0.15 eV/Å. A learned potential proposes how the ions follow a strain or a field, and directions in which it slides are pinned. That can leave one cell's modulus a fifth too high. The moduli are Voigt's averages, an upper bound. Neighbours are counted within 1.32 times the cation's usual distance to its three nearest anions, and their means are over the cations. The mean bond length averages each kind of bond's median. The formation energy is from the elements' crystals and molecules, whose runs had their own cutoff and k-meshes, with no correction. The electrons' responses are plain r²SCAN's. The spectrum is of independent electrons on a finer mesh, with the empty bands raised by HSE06's shift. Tauc's line is fitted where α is 30,000 to 200,000 per cm, and no gap is given where it ends well below the cells' lowest transitions. The index is at 633 nm, from ε∞ in a finite field, with that spectrum's dispersion.", "check_against_measurements": {"summary": "Against measurements on dense films and bulk glasses of oxides and oxynitrides, this method's mean error, and its root-mean-square error in a change, were: density 1% low and 5% (45 cases); Young's modulus 18% low and 21% (29 cases); index 1% high and 3% (34 cases); dielectric constant κ 3% low and 37% (76 cases); Tauc gap 13% low and 23% (31 cases, and 1 with no value). Over amorphous materials of all sorts, they were 1% high and 2% for 50 bond lengths, and 1% high and 13% for 53 coordination numbers. No formation energy or thermal conductivity was compared.", "properties": {"density": {"bar": "met", "least_change_taken_as_resolved": "12%"}, "Young's modulus": {"bar": "missed, with an error in a change of 21% (23% among films), against a bar of 11% and 64% for predicting no change", "least_change_taken_as_resolved": "26%"}, "refractive index": {"bar": "missed, with an error in a change of 4.1% among films, against a bar of 3.5% and 19% for predicting no change", "least_change_taken_as_resolved": "7%"}, "dielectric constant κ": {"bar": "missed, with an error in a change of 37% (45% among films), against a bar of 15% and 90% for predicting no change", "least_change_taken_as_resolved": "57%"}, "Tauc gap": {"bar": "missed, with an error in a change of 23%, against a bar of 9% and 39% for predicting no change", "least_change_taken_as_resolved": "26%"}, "mean bond length": {"bar": "missed, with an error in a change of 2.7% among films, against a bar of 2% and 22% for predicting no change", "least_change_taken_as_resolved": "4%"}, "mean coordination number": {"bar": "missed, with an error in a change of 13% (15% among films), against a bar of 10% and 69% for predicting no change", "least_change_taken_as_resolved": "17%"}}}, "atoms_in_the_cell": {"Hf": 7, "O": 69, "Ta": 22}, "density_g_per_cm3": 7.945, "youngs_modulus_gpa": 104.412, "mean_coordination": 5.897, "mean_bond_length_angstrom": 1.996, "formation_energy_ev_per_atom": -3.175, "static_dielectric_constant": 18.602, "refractive_index": 2.095, "tauc_gap_ev": 4.675, "bulk_modulus_gpa": 86.607, "shear_modulus_gpa": 40.187, "electronic_dielectric_constant": 4.223, "hse06_gap_between_levels_at_gamma_ev": 4.771, "failures": [], "structure_from_the_learned_potential": {"cubic_cell_side_angstrom": 11.112, "positions_angstrom": {"Hf": [[2.258, 1.182, 4.731], [1.007, 1.87, 10.422], [4.74, 5.608, 4.275], [3.423, 2.935, 1.508], [3.344, 10.591, 10.754], [6.844, 8.016, 6.283], [10.332, 7.965, 5.179]], "O": [[6.198, 8.166, 0.08], [7.722, 3.657, 2.473], [1.404, 5.293, 7.665], [8.65, 2.913, 0.186], [2.699, 1.286, 0.371], [1.136, 9.768, 0.697], [1.341, 10.801, 3.455], [6.631, 1.956, 9.738], [8.419, 7.901, 9.787], [10.205, 4.029, 6.473], [8.036, 3.185, 5.674], [7.272, 5.265, 10.441], [3.142, 10.756, 5.651], [7.562, 10.527, 7.68], [10.928, 4.87, 10.101], [7.588, 6.075, 6.014], [4.663, 10.905, 9.33], [0.167, 7.535, 7.029], [3.04, 5.518, 5.244], [9.719, 1.111, 7.068], [0.743, 2.683, 8.603], [3.19, 8.469, 3.894], [9.228, 6.673, 4.057], [10.217, 0.665, 2.087], [0.819, 6.874, 4.703], [8.658, 0.64, 4.897], [2.122, 3.604, 10.733], [4.839, 3.97, 2.977], [9.078, 3.468, 8.615], [7.433, 9.836, 2.136], [5.468, 9.482, 6.684], [2.118, 5.997, 10.56], [5.401, 9.733, 3.858], [4.66, 6.303, 9.688], [7.785, 9.534, 5.059], [6.505, 7.407, 8.13], [2.93, 7.748, 1.448], [10.349, 0.85, 10.339], [9.994, 2.872, 3.692], [9.744, 9.65, 0.398], [4.346, 9.962, 1.203], [0.143, 8.094, 9.806], [2.847, 2.011, 3.111], [0.567, 1.876, 5.424], [8.914, 8.304, 6.816], [7.817, 1.229, 2.505], [0.356, 6.773, 1.194], [5.271, 7.296, 5.296], [2.923, 8.01, 6.631], [2.128, 4.541, 1.95], [4.623, 4.048, 0.054], [9.444, 5.888, 8.075], [0.069, 2.836, 0.936], [10.598, 9.892, 5.523], [8.449, 7.382, 1.304], [5.797, 1.5, 7.325], [6.696, 4.136, 8.029], [5.542, 4.244, 5.547], [10.488, 8.621, 3.025], [3.908, 3.83, 8.31], [5.976, 1.217, 4.215], [2.875, 8.754, 10.032], [7.282, 10.536, 10.348], [1.504, 11.072, 9.631], [5.213, 6.863, 2.676], [10.09, 4.849, 1.866], [5.298, 1.933, 1.459], [10.07, 9.841, 8.377], [3.461, 2.382, 5.942]], "Ta": [[9.796, 6.727, 2.294], [7.133, 10.866, 3.758], [0.103, 10.241, 2.285], [9.1, 10.552, 6.484], [6.462, 6.88, 9.872], [4.398, 8.527, 2.49], [9.862, 7.705, 8.483], [7.687, 3.497, 9.851], [0.692, 4.759, 0.802], [4.881, 3.063, 6.84], [6.215, 2.607, 2.868], [1.781, 7.766, 0.013], [6.352, 0.324, 8.81], [9.844, 2.298, 5.504], [9.32, 2.505, 1.986], [3.572, 4.763, 9.911], [1.82, 6.565, 6.24], [7.862, 9.2, 0.412], [11.017, 4.289, 8.321], [10.909, 10.245, 10.016], [8.16, 4.589, 6.883], [4.051, 9.176, 5.541]]}}, "structure_relaxed_by_dft": {"cubic_cell_side_angstrom": 10.98, "positions_angstrom": {"Hf": [[2.22, 1.168, 4.65], [0.779, 1.865, 10.056], [5.242, 5.831, 4.392], [3.53, 3.091, 1.646], [3.172, 10.713, 10.782], [6.81, 8.185, 6.424], [10.417, 7.62, 5.247]], "O": [[6.024, 7.83, 0.132], [7.723, 3.878, 2.641], [1.817, 5.039, 7.701], [8.099, 2.69, 0.305], [2.488, 1.613, 0.241], [1.047, 9.723, 0.802], [1.108, 10.749, 3.495], [6.964, 1.55, 9.126], [8.322, 7.529, 9.779], [10.11, 3.991, 6.355], [8.154, 3.143, 5.271], [6.924, 4.886, 10.184], [3.022, 10.824, 5.915], [7.558, 9.992, 7.491], [10.627, 5.611, 9.564], [7.079, 6.116, 5.487], [4.514, 0.075, 9.421], [0.239, 6.986, 7.098], [3.597, 5.556, 5.499], [9.577, 1.011, 6.978], [0.661, 2.509, 8.131], [3.04, 8.698, 4.102], [9.376, 6.226, 4.176], [9.994, 0.725, 1.909], [1.121, 6.621, 4.747], [8.856, 0.496, 4.703], [1.435, 3.855, 9.932], [4.774, 4.306, 2.934], [9.412, 3.342, 9.008], [7.174, 9.853, 2.086], [5.261, 9.508, 7.161], [2.136, 6.023, 10.499], [5.282, 9.901, 4.045], [4.458, 6.157, 9.353], [7.743, 9.444, 4.988], [6.514, 7.038, 7.986], [2.874, 7.727, 1.707], [10.029, 0.779, 10.053], [10.131, 2.779, 3.562], [9.512, 9.45, 0.478], [4.18, 10.082, 1.393], [0.242, 8.034, 9.824], [2.803, 1.91, 2.981], [0.714, 1.998, 5.499], [8.914, 7.936, 6.694], [7.704, 1.436, 2.658], [0.273, 6.743, 1.216], [5.167, 7.655, 5.41], [2.826, 8.019, 6.797], [1.894, 4.416, 1.659], [4.039, 3.813, 10.735], [9.018, 5.637, 7.718], [10.784, 2.918, 0.587], [10.707, 9.562, 5.607], [8.161, 7.28, 1.568], [5.606, 1.202, 7.071], [6.902, 3.846, 7.614], [5.865, 3.929, 5.124], [10.288, 8.437, 3.124], [4.165, 3.682, 8.001], [6.03, 1.363, 4.455], [2.963, 8.774, 10.125], [7.011, 10.076, 10.089], [1.393, 10.896, 9.553], [5.319, 7.14, 2.844], [9.837, 4.792, 1.645], [5.334, 2.159, 1.739], [9.955, 9.445, 8.292], [3.508, 2.475, 5.599]], "Ta": [[9.638, 6.602, 2.355], [7.063, 10.874, 3.763], [10.884, 10.139, 2.303], [9.154, 10.266, 6.389], [6.276, 6.577, 9.74], [4.268, 8.684, 2.683], [9.83, 7.279, 8.575], [7.679, 3.201, 9.581], [0.553, 4.824, 0.506], [5.003, 2.86, 6.518], [6.233, 2.884, 3.2], [1.835, 7.759, 0.155], [6.129, 10.936, 8.496], [9.845, 2.173, 5.355], [9.195, 2.648, 1.918], [3.26, 4.684, 9.365], [2.106, 6.372, 6.292], [7.614, 8.954, 0.469], [10.937, 4.225, 8.113], [10.679, 10.038, 9.937], [8.003, 4.69, 6.35], [3.918, 9.235, 5.774]]}}, "run_times": ["melt and quench on the learned potential PET-MAD-S 1.6 (with VASP's single points, to correct its pressure), 6 runs (98 atoms): 4,081 to 8,309 s each on 4 vCPUs (AMD EPYC, Intel Xeon).", "r²SCAN+rVV10 relaxation in VASP, 6 runs (98 atoms): 339 to 2,217 s each on 16 vCPUs (AMD EPYC, Intel Xeon).", "r²SCAN response to a field in VASP, 4 runs (98 atoms): 1,604 to 3,559 s each on 16 vCPUs (AMD EPYC).", "r²SCAN+rVV10 force constants in VASP, 4 runs (98 atoms): 535 to 992 s each on 16 vCPUs (AMD EPYC, Intel Xeon).", "r²SCAN+rVV10 elastic constants in VASP, 6 runs (98 atoms): 892 to 3,254 s each on 16 vCPUs (AMD EPYC, Intel Xeon).", "HSE06 levels in VASP, 4 runs (98 atoms): 195 to 356 s each on 16 vCPUs (AMD EPYC, Intel Xeon).", "r²SCAN optical spectrum in VASP, 4 runs (98 atoms): 756 to 895 s each on 16 vCPUs (AMD EPYC)."]}